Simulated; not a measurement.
{"formula": "VOF3", "space_group": "Pc", "property": "phonon spectrum", "method": {"name": "harmonic phonons by finite displacements in r²SCAN+rVV10", "program": "The DFT code for the forces and phonopy 4.13 for the dynamical matrices, with our own scripts for the force constants, their interpolation and the sums", "known_error": "In our tests of r²SCAN on insulators without moments, the highest optical frequency at Γ, without any longitudinal shift, was typically 1.3% from the measured one (91 crystals) and the entropy at 298 K 1.2% (62), with nine in ten within about 6 and 4%, but one soft polar mode was 30% too low. Those tests had phonopy's usual interpolation, and not this one, which hasn't been tested against measurement. It's least sure for the softest sound waves, which it can make too stiff or too soft, and so for the displacements, above all in layers, chains or molecules."}, "notes": ["The force constants are from frozen waves at 8 distinct wavevectors, on a superlattice that is at least 10 Å across. One further wave was calculated apart, and the interpolation doesn't use it.", "The LO–TO splitting is from Born charges and ε∞ found by perturbation theory with r²SCAN.", "The optical frequencies at Γ are without the shift of the longitudinal modes.", "The sums over the modes are given whether or not the crystal survives to each temperature, and leave out anharmonicity and thermal expansion.", "An instability between the calculated wavevectors could be missed, as could a weak one to a uniform strain.", "The Debye temperature is that of a Debye spectrum with the same mean frequency, and can lie far from the usual one, which rests on the sound waves.", "Wavevectors q are in the reciprocal axes of the conventional cell.", "The remaining notes are on the crystal's structure and ground state.", "In our tests on thirteen oxides of pentavalent V, the gap in r²SCAN was from 13% narrower than the measured one to 30% wider, and more often wider."], "caution": "Some of these results are doubtful; see the notes after them.", "values": {"has_imaginary_modes": false, "highest_frequency_cm-1": 1057, "optical_frequencies_at_gamma_cm-1": [80, 89, 108, 152, 172, 194, 198, 216, 227, 235, 252, 258, 291, 322, 329, 332, 378, 396, 403, 603, 622, 685, 686, 762, 766, 958, 1012], "highest_longitudinal_frequency_at_gamma_cm-1": 1057, "frequencies_at_zone_boundary_cm-1": {"q = (0, 1/2, 0)": [47, 64, 93, 102, 119, 129, 152, 155, 182, 191, 195, 218, 240, 263, 276, 284, 301, 323, 363, 383, 395, 406, 637, 663, 686, 714, 770, 772, 958, 1055], "q = (1/2, 0, 0)": [48, 54, 80, 96, 96, 126, 166, 175, 183, 201, 211, 224, 227, 247, 267, 288, 322, 329, 331, 373, 392, 401, 603, 627, 689, 693, 756, 842, 962, 1016], "q = (1/2, 0, 1/2)": [52, 52, 93, 93, 131, 131, 155, 155, 187, 187, 217, 217, 244, 244, 279, 279, 315, 315, 363, 363, 398, 398, 639, 639, 681, 681, 792, 792, 1012, 1012], "q = (1/2, 1/2, 0)": [64, 71, 102, 109, 130, 138, 147, 153, 183, 193, 204, 221, 242, 256, 271, 287, 291, 314, 359, 373, 388, 402, 641, 648, 682, 710, 795, 796, 957, 1038], "q = (0, 0, 1/2)": [72, 72, 92, 92, 132, 132, 150, 150, 193, 193, 223, 223, 241, 241, 280, 280, 315, 315, 363, 363, 393, 393, 631, 631, 688, 688, 776, 776, 1024, 1024], "q = (1/2, 1/2, 1/2)": [78, 78, 94, 94, 118, 118, 162, 162, 190, 190, 221, 221, 244, 244, 286, 286, 306, 306, 360, 360, 406, 406, 619, 619, 686, 686, 787, 787, 1002, 1002], "q = (0, 1/2, 1/2)": [78, 78, 95, 95, 119, 119, 165, 165, 192, 192, 228, 228, 243, 243, 286, 286, 308, 308, 363, 363, 399, 399, 619, 619, 688, 688, 774, 774, 1009, 1009]}, "dispersion_cm-1": {"(ζ, 0, 0)": {"ζ = 0": [0, 0, 0, 81, 89, 108, 152, 172, 194, 198, 217, 227, 235, 253, 258, 291, 325, 330, 332, 378, 396, 404, 603, 624, 685, 686, 766, 852, 962, 1012], "ζ = 1/4*": [36, 39, 55, 91, 93, 116, 160, 175, 189, 198, 212, 226, 231, 250, 263, 289, 323, 331, 331, 376, 394, 402, 604, 627, 688, 689, 762, 847, 962, 1014], "ζ = 1/2": [48, 54, 80, 96, 96, 126, 166, 175, 183, 201, 211, 224, 227, 247, 267, 288, 322, 329, 331, 373, 392, 401, 603, 627, 689, 693, 756, 842, 962, 1016]}, "(0, ζ, 0)": {"ζ = 0": [0, 0, 0, 80, 98, 108, 158, 172, 194, 204, 216, 227, 235, 251, 272, 293, 322, 329, 342, 385, 402, 403, 622, 680, 686, 710, 762, 784, 958, 1057], "ζ = 1/4*": [35, 47, 56, 88, 108, 127, 152, 165, 180, 201, 213, 225, 236, 250, 272, 295, 309, 324, 356, 384, 399, 405, 629, 671, 687, 712, 764, 779, 958, 1056], "ζ = 1/2": [47, 64, 93, 102, 119, 129, 152, 155, 182, 191, 195, 218, 240, 263, 276, 284, 301, 323, 363, 383, 395, 406, 637, 663, 686, 714, 770, 772, 958, 1055]}, "(0, 0, ζ)": {"ζ = 0": [0, 0, 0, 81, 89, 124, 152, 172, 196, 198, 218, 235, 235, 252, 258, 291, 323, 332, 349, 378, 396, 403, 603, 647, 685, 686, 766, 780, 1012, 1042], "ζ = 1/4*": [41, 45, 70, 89, 101, 141, 151, 163, 182, 206, 222, 223, 239, 253, 258, 294, 320, 320, 352, 374, 393, 399, 613, 642, 685, 690, 770, 778, 1015, 1035], "ζ = 1/2": [72, 72, 92, 92, 132, 132, 150, 150, 193, 193, 223, 223, 241, 241, 280, 280, 315, 315, 363, 363, 393, 393, 631, 631, 688, 688, 776, 776, 1024, 1024]}}, "density_of_states": {"bin_width_cm-1": 100, "percent_of_modes": [13, 20, 21, 17, 3, 0, 13, 6, 1, 2, 4]}, "mean_frequency_cm-1": 370, "mean_frequency_by_element_cm-1": {"V": 393, "O": 474, "F": 328}, "debye_temperature_of_the_mean_frequency_K": 710, "widest_gap_cm-1": 196, "branch_groups": [{"branches": 22, "range_cm-1": [0, 407], "kinetic_energy_percent": {"F": 62, "O": 20, "V": 18}}, {"branches": 4, "range_cm-1": [603, 714], "kinetic_energy_percent": {"F": 81, "V": 17}}, {"branches": 2, "range_cm-1": [756, 853], "kinetic_energy_percent": {"F": 57, "V": 42}}, {"branches": 2, "range_cm-1": [957, 1057], "kinetic_energy_percent": {"O": 74, "V": 23}}], "zero_point_energy_meV_per_atom": 68.9, "vibrational_free_energy_meV_per_atom": {"50 K": 69, "100 K": 66, "200 K": 56, "298 K": 37, "600 K": -55, "1000 K": -232}, "vibrational_entropy_J_per_K_mol_atoms": {"50 K": 1.9, "100 K": 6.2, "200 K": 14.7, "298 K": 21.6, "600 K": 36.2, "1000 K": 48.3}, "isochoric_heat_capacity_J_per_K_mol_atoms": {"50 K": 3.8, "100 K": 9.1, "200 K": 15.4, "298 K": 18.8, "600 K": 22.8, "1000 K": 24.1}, "isochoric_specific_heat_at_298_K_J_per_g_K": 0.757, "mean_on_site_force_constant_N_per_m": {"V": 740, "O": 313, "F": 178}, "rms_displacement_along_one_axis_at_298_K_Å": {"V": 0.099, "O": 0.125, "F": 0.135}, "rms_displacement_along_one_axis_at_0_K_Å": {"V": 0.043, "O": 0.064, "F": 0.068}, "rms_displacement_by_axis_at_298_K_Å": {"V": {"a": 0.102, "b": 0.1, "c": 0.09}, "O": {"a": 0.137, "b": 0.122, "c": 0.106}, "F": {"a": 0.129, "b": 0.138, "c": 0.136}}}, "structure": {"cell": {"a": 5.152, "b": 5.005, "c": 5.406, "beta": 118.71}, "sites": [["V", "2a", 0, 0.2326, 0], ["O", "2a", 0.0885, 0.0578, 0.2786], ["F", "2a", 0.336, 0.3586, 0.0507], ["F", "2a", 0.6408, 0.1324, 0.772], ["F", "2a", 0.8856, 0.4604, 0.5811]], "relaxed_in": "r²SCAN+rVV10", "starting_structure": "a calculated one from the Materials Project"}, "ground_state": {"method": "r²SCAN+rVV10", "program": "dft", "energy_above_hull_meV_per_atom": 18, "magnetic_order": "none"}, "notes_on_the_results": {"notes": ["For the interpolation, each force constant, apart from the dipoles' part, which is summed by Ewald's method, is shared among its pair's periodic images, with weights that fall as the seventh power of their distance, and the shares are then adjusted to meet Born and Huang's conditions of rotational invariance and zero stress. That leaves the modes at the superlattice's own wavevectors as they were calculated.", "Calculated apart, the lowest mode is 21 cm⁻¹ at q = (0, 1/8, 1/8), where the interpolation gives 23.", "The zone's boundary is listed only where a wave doubles the cell. The softest mode there has 43% of its kinetic energy on F, 32% on V and 25% on O.", "The displacements are rough, since they rest on long waves that slide layers, chains or molecules past one another.", "The dispersion's lines are in the reciprocal axes of the conventional cell, and run from Γ up to the wave that doubles the primitive cell. A point with * is interpolated, which is least sure for the lowest branches, and can make a real mode imaginary, or an imaginary one real. At ζ = 0 the longitudinal modes have their shift for that direction.", "The remaining notes are on the crystal's structure and ground state.", "The crystal lies 18 meV per atom above another structure of this formula, one from our own calculations in space group P2_1/c."]}, "run_times": {"this_property": ["r²SCAN+rVV10 single point, 32 runs (10 atoms): from 14 s to 18 s (both of those: 128 k-points) on 4 vCPUs, summing to 8.6 min.", "r²SCAN+rVV10 single point, 135 runs: from 7 s (20 atoms, 64 k-points) to 40 s (80 atoms, 15 k-points) on 16 vCPUs, summing to 32 min.", "r²SCAN DFPT permittivity and Born charges with their ground state (10 atoms, 72 k-points, further k-points of its own for the field's response): 6 s on 16 vCPUs (AMD EPYC).", "phonopy, phonon spectrum and thermal properties from given force constants (10 atoms): 4 s on 4 vCPUs (AMD EPYC).", "phonopy, phonon spectrum and thermal properties from given force constants (10 atoms): 20 s on 1 vCPU (Intel Xeon).", "phonopy, phonon density of states from given force constants (10 atoms): 8 s on 1 vCPU (Intel Xeon).", "phonopy, phonon dispersion from given force constants (10 atoms): 1 s on 1 vCPU (Intel Xeon).", "Together these used 9.2 vCPU-hours."]}}